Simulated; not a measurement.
{"formula": "Ca5P3H", "space_group": "P6_3/mcm", "property": "phonon spectrum", "method": {"name": "harmonic phonons by finite displacements in r²SCAN", "program": "Our DFT code for the forces and phonopy 4.13 for the interpolation, with our own scripts for the force constants and sums", "known_error": "In our tests of r²SCAN, 11 of 136 crystals with a measured structure had an imaginary mode, and in 7 crystals whose lowest mode was at 20i to 73i cm⁻¹, VASP's lay within 9 cm⁻¹ of it."}, "notes": ["The LO–TO splitting is from Born charges and ε∞ found by perturbation theory in our DFT code with r²SCAN.", "The optical frequencies at Γ are without the shift of the longitudinal modes.", "The zone's boundary is listed only where a wave doubles the cell.", "A negative frequency is an imaginary one.", "Wavevectors q are in the reciprocal axes of the conventional cell."], "caution": "Some of these results are doubtful; see the notes after them.", "structure": {"cell": {"a": 8.245, "c": 6.555}, "sites": [["Ca", "4d", "1/3", "2/3", 0], ["Ca", "6g", 0.2492, 0, 0.25], ["P", "6g", 0.6094, 0, 0.25], ["H", "2b", 0, 0, 0]], "relaxed_in": "r²SCAN", "starting_structure": "a calculated one from the Materials Project"}, "values": {"has_imaginary_modes": true, "most_imaginary_frequency_cm-1": -14, "most_imaginary_at": "q = (1/5, 0, 0)", "highest_frequency_cm-1": 741, "optical_frequencies_at_gamma_cm-1": [11, 11, 58, 85, 85, 122, 122, 148, 148, 148, 151, 152, 152, 154, 155, 155, 168, 168, 171, 179, 179, 184, 206, 206, 209, 209, 217, 229, 232, 241, 241, 243, 247, 247, 248, 252, 252, 270, 283, 287, 287, 289, 292, 308, 308, 417, 678, 678, 701, 701, 704], "highest_longitudinal_frequency_at_gamma_cm-1": 738, "frequencies_at_zone_boundary_cm-1": {"M": [14, 60, 65, 74, 82, 94, 97, 98, 101, 107, 136, 140, 145, 147, 155, 156, 158, 161, 162, 163, 169, 170, 175, 178, 179, 196, 200, 205, 206, 208, 215, 217, 220, 242, 242, 249, 254, 259, 266, 273, 274, 278, 283, 292, 297, 304, 329, 338, 414, 679, 680, 694, 709, 741], "L": [71, 71, 77, 77, 78, 78, 122, 122, 126, 126, 142, 142, 155, 155, 161, 161, 166, 166, 168, 168, 174, 174, 182, 182, 182, 182, 189, 189, 203, 203, 214, 214, 230, 230, 241, 241, 254, 254, 267, 267, 270, 270, 273, 273, 300, 300, 312, 312, 600, 600, 693, 693, 696, 696], "A": [82, 82, 82, 82, 89, 89, 89, 89, 102, 102, 137, 137, 137, 137, 168, 168, 171, 171, 171, 171, 180, 180, 180, 180, 188, 188, 188, 188, 220, 220, 229, 229, 229, 229, 252, 252, 252, 252, 262, 262, 269, 269, 281, 281, 296, 296, 296, 296, 617, 617, 691, 691, 691, 691]}, "dispersion_cm-1": {"(ζ, 0, 0)": {"ζ = 0": [0, 0, 0, 11, 11, 58, 85, 85, 122, 122, 148, 148, 148, 151, 152, 152, 154, 155, 155, 168, 168, 171, 179, 180, 184, 206, 206, 209, 217, 229, 230, 232, 241, 241, 243, 247, 247, 248, 252, 257, 270, 283, 287, 289, 292, 308, 308, 354, 417, 678, 678, 701, 704, 738], "ζ = 1/8*": [-15, 22, 28, 31, 43, 58, 84, 85, 121, 123, 139, 143, 149, 152, 153, 153, 155, 155, 156, 167, 169, 176, 177, 180, 183, 206, 207, 208, 214, 222, 228, 231, 238, 239, 242, 244, 250, 253, 255, 261, 274, 281, 287, 289, 290, 308, 310, 353, 417, 678, 678, 702, 703, 739], "ζ = 1/4*": [-11, 40, 50, 54, 60, 80, 85, 87, 119, 127, 128, 128, 148, 153, 153, 155, 155, 157, 159, 165, 170, 171, 180, 182, 186, 205, 206, 207, 208, 214, 218, 225, 231, 240, 240, 247, 253, 256, 261, 267, 278, 283, 283, 287, 292, 307, 315, 349, 416, 678, 679, 699, 705, 740], "ζ = 1/2": [14, 60, 65, 74, 82, 94, 97, 98, 101, 107, 136, 140, 145, 147, 155, 156, 158, 161, 162, 163, 169, 170, 175, 178, 179, 196, 200, 205, 206, 208, 215, 217, 220, 242, 242, 249, 254, 259, 266, 273, 274, 278, 283, 292, 297, 304, 329, 338, 414, 679, 680, 694, 709, 741]}, "(ζ, ζ, 0)": {"ζ = 0": [0, 0, 0, 11, 11, 58, 85, 85, 122, 122, 148, 148, 148, 151, 152, 152, 154, 155, 155, 168, 168, 171, 179, 180, 184, 206, 206, 209, 217, 229, 230, 232, 241, 241, 243, 247, 247, 248, 252, 257, 270, 283, 287, 289, 292, 308, 308, 354, 417, 678, 678, 701, 704, 738], "ζ = 1/12*": [-15, 25, 32, 34, 50, 58, 83, 86, 121, 123, 137, 141, 148, 152, 153, 154, 155, 156, 156, 167, 169, 176, 178, 180, 183, 206, 207, 208, 214, 220, 228, 229, 236, 240, 242, 244, 250, 255, 255, 261, 276, 281, 287, 289, 290, 308, 311, 353, 417, 678, 678, 702, 702, 739], "ζ = 1/3*": [23, 65, 65, 81, 81, 96, 98, 98, 106, 106, 121, 141, 141, 142, 151, 155, 163, 163, 171, 173, 173, 176, 176, 178, 185, 185, 197, 198, 205, 205, 208, 215, 215, 243, 247, 247, 265, 266, 269, 269, 273, 273, 275, 294, 294, 315, 330, 330, 414, 679, 679, 693, 726, 726], "ζ = 1/2": [14, 60, 65, 74, 82, 94, 97, 98, 101, 107, 136, 140, 145, 147, 155, 156, 158, 161, 162, 163, 169, 170, 175, 178, 179, 196, 200, 205, 206, 208, 215, 217, 220, 242, 242, 249, 254, 259, 266, 273, 274, 278, 283, 292, 297, 304, 329, 338, 414, 679, 680, 694, 709, 741]}, "(0, 0, ζ)": {"ζ = 0": [0, 0, 0, 11, 11, 85, 85, 107, 122, 122, 148, 148, 148, 151, 152, 152, 154, 155, 155, 168, 168, 171, 179, 179, 206, 206, 209, 209, 217, 229, 232, 236, 241, 241, 243, 247, 247, 248, 252, 252, 270, 283, 287, 287, 289, 292, 308, 308, 485, 678, 678, 701, 701, 704], "ζ = 1/4*": [42, 42, 52, 52, 61, 92, 92, 116, 116, 129, 131, 141, 141, 145, 145, 154, 154, 165, 166, 174, 174, 180, 181, 181, 195, 195, 205, 214, 215, 215, 216, 238, 238, 238, 249, 249, 253, 253, 254, 254, 268, 280, 283, 288, 290, 290, 304, 304, 531, 682, 682, 682, 698, 698], "ζ = 1/2": [82, 82, 82, 82, 89, 89, 89, 89, 102, 102, 137, 137, 137, 137, 168, 168, 171, 171, 171, 171, 180, 180, 180, 180, 188, 188, 188, 188, 220, 220, 229, 229, 229, 229, 252, 252, 252, 252, 262, 262, 269, 269, 281, 281, 296, 296, 296, 296, 617, 617, 691, 691, 691, 691]}}, "density_of_states": {"bin_width_cm-1": 40, "percent_of_modes": [1, 7, 9, 14, 20, 13, 16, 8, 1, 0, 0, 0, 0, 0, 0, 0, 2, 6, 1], "percent_imaginary": 0.1}, "mean_frequency_cm-1": null, "zero_point_energy_meV_per_atom": null, "vibrational_entropy_J_per_K_mol_atoms": null, "isochoric_heat_capacity_J_per_K_mol_atoms": null}, "ground_state": {"method": "r²SCAN", "program": "our DFT code", "energy_above_hull_meV_per_atom": 0, "magnetic_order": "none"}, "notes_on_the_results": {"notes": ["The force constants are from frozen waves at 4 distinct wavevectors, on a superlattice that is at least 13 Å across. One more wave was calculated, where the interpolation was imaginary.", "There are imaginary modes at 1 of the 5 wavevectors that were calculated. The lowest calculated mode is 14i cm⁻¹ at q = (1/5, 0, 0). It has 89% of its kinetic energy on Ca and 11% on P, and moves the atoms mostly along c. Ca moves furthest. So the crystal would probably distort at 0 K, unless zero-point motion prevents it. Heat can make such a structure stable, which harmonic phonons can't show.", "The sums over the modes don't count as values, since they need every mode to be real. With every imaginary mode taken as a real one of the same size, the sums over the zone give a mean frequency of 241 cm⁻¹, a zero-point energy of 44.8 meV per atom, and at 298 K an entropy of 27.8 and a heat capacity of 21.8 J/(K·mol of atoms). The lowest gap in the spectrum runs from 354 to 414 cm⁻¹.", "The dispersion's lines are in the reciprocal axes of the conventional cell, and run from Γ up to the wave that doubles the primitive cell. A point with * is interpolated, which is least sure for the lowest branches, and can make a real mode imaginary. At ζ = 0 the longitudinal modes have their shift for that direction. A mode with * that lies below the lowest calculated one may be the interpolation's own error. Here the interpolation may well make the lowest modes too soft.", "The remaining notes are on the crystal's structure and ground state.", "At its size, the gap in r²SCAN is typically 20 to 40% too narrow, by our tests, and can be under half the real one."]}, "run_times": {"this_property": ["Our DFT code, r²SCAN single point, 2 runs (18 atoms): 16 s (175 k-points) and 31 s (288 k-points) on 4 vCPUs (AMD EPYC).", "Our DFT code, r²SCAN single point, 38 runs: from 35 s (18 atoms, 288 k-points) to 3.1 min (90 atoms, 35 k-points) on 16 vCPUs, summing to 60 min.", "Our DFT code, r²SCAN DFPT permittivity and Born charges with their ground state (18 atoms, 80 k-points, further k-points of its own for the field's response): 49 s on 16 vCPUs (AMD EPYC).", "phonopy, phonon spectrum and thermal properties from given force constants (18 atoms): 3 s on 4 vCPUs (AMD EPYC).", "phonopy, phonon density of states from given force constants (18 atoms): 2 s on 4 vCPUs (AMD EPYC).", "phonopy, phonon dispersion from given force constants (18 atoms): 2 s on 4 vCPUs (AMD EPYC).", "Together these used 16 vCPU-hours."]}}